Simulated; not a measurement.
{"formula": "Cu2Al2TeSe3", "space_group": "C2", "property": "large polarons", "method": {"name": "r²SCAN, by Fröhlich's model and Feynman's solution of it, from the band masses, the Born charges and the vibrations at Γ", "program": "dft", "known_error": "In our tests on six simple semiconductors and halides, the electrons' coupling lay within 20% of the value that follows from measurements in five (listed by Devreese, arXiv:cond-mat/0004497) and was half of it in CuCl (whose measured phonon we took from memory), and holes, edges of d or f bands and compounds of Pb, Bi or Po weren't tested."}, "notes": ["Spin–orbit coupling is left out. Where an edge is made of the levels of Te or Se, other than s levels, it can change that carrier's mass severalfold, and the other values change with the mass.", "Masses are in electron masses, at the polar phonons' energy from each band edge, and α is the Fröhlich coupling. The model leaves out short-range forces, which can trap a carrier whatever its α.", "The remaining notes are on the crystal's structure and ground state.", "r²SCAN puts Cu's and Ag's filled d levels too high, so such a compound's gap is typically 0.6 to 1.1 eV too narrow, and can close."], "caution": "Some of these results are doubtful; see the notes after them.", "structure": {"cell": {"a": 12.59, "b": 5.707, "c": 5.71, "beta": 116.33}, "sites": [["Cu", "4c", 0.1308, 0, 0.8678], ["Al", "4c", 0.1294, 0.5241, 0.3908], ["Te", "2a", 0, 0.2559, 0], ["Se", "2b", 0, 0.7636, 0.5], ["Se", "4c", 0.25, 0.2647, 0.746]], "relaxed_in": "r²SCAN", "starting_structure": "a calculated one from the Open Quantum Materials Database"}, "values": {"electron_frohlich_coupling": 0.212, "electron_polaron_binding_meV": 8.3, "electron_polaron_mass_m_e": 0.18, "hole_frohlich_coupling": 0.411, "hole_polaron_binding_meV": 16, "hole_polaron_mass_m_e": 0.7, "mean_longitudinal_polar_phonon_meV": 39}, "ground_state": {"method": "r²SCAN", "program": "dft", "energy_above_hull_meV_per_atom": 16, "magnetic_order": "none"}, "notes_on_the_results": {"notes": ["ε∞ is 7.42 and ε₀ is 9.32, and 1/ε∞ − 1/ε₀, as a mean over directions, is 0.0275. The longitudinal polar modes that screen most lie between 22 and 46 meV.", "Electrons, at Γ: the conductivity mass is 0.17, and α uses ⟨√m⟩² = 0.17. Summed over the polar modes, α is 0.21, and with a mean phonon of 39 meV the length √(ħ/2mω) is 24.2 Å. The polaron is bound by 8.3 meV, and its mass is 0.18.", "Holes, at Γ: the conductivity mass is 0.64, and α uses ⟨√m⟩² = 0.64. Summed over the polar modes, α is 0.41, and with a mean phonon of 39 meV the length √(ħ/2mω) is 12.3 Å. The polaron is bound by 16.2 meV, and its mass is 0.70. With the band's anisotropy, the coupling adds to the polaron's mass, to first order, as α = 0.50 would in a round band. By direction and band, the masses run from about 0.20 to 1.6 or more, so one mass stands for them only roughly.", "Each band within 0.12 eV of an edge is calculated out to 0.4 Å⁻¹ from it, and interpolated smoothly between the calculated directions. The conductivity mass is from the carriers' mean squared speed in those bands, by Boltzmann's weights. Their kT is set to two fifths of the phonons' energy, so that a parabolic band's current would be carried at that energy.", "For the coupling and the range of masses, a band is taken as a parabola in each direction, which understates α and the polaron's mass where it flattens further out. Where it doesn't reach the phonons' energy, the parabola is fitted where it comes nearest to that, and is rough. In the coupling, a split-off band counts by its Boltzmann factor at 300 K, or is left out if it's over 0.04 eV away and flat in some direction. A polaron's mass is the conductivity mass times the factor that Feynman's whole solution gives for the ellipsoid that best fits its band.", "With so narrow a calculated gap, ε∞ and a light band's mass can be far off, and the polarons' values with them."]}, "run_times": {"this_property": ["r²SCAN DFPT Γ-point phonons, permittivity and Born charges with their ground state (8 atoms, 128 k-points, further k-points of its own for the field's response): 79 s on 16 vCPUs (AMD EPYC).", "r²SCAN single point with band energies (8 atoms, 48 k-points, bands at 105 k-points): 19 s on 4 vCPUs (AMD EPYC).", "Together these used 22 vCPU-minutes."]}}